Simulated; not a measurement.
{"formula": "SrPd2SnSb", "space_group": "P4/nmm", "property": "plasma frequency and Fermi velocity", "method": {"name": "r²SCAN", "program": "The DFT code and BoltzTraP2 26.3.1", "known_error": "In our tests on 28 metals, its plasma frequencies missed the measured ones by 13% in the median and were mostly too high, most of all in the magnets Fe and FeSn, at 1.7 and 2.6 times the measured."}, "notes": ["BoltzTraP2 interpolated the bands from 3915 irreducible k-points. The sums over the Fermi surface are at 300 K, without spin–orbit coupling. The plasma frequency is Drude's, unscreened. All electrons are taken to have one mean free path λ, which isn't calculated. Correlations that make electrons heavier are left out."], "structure": {"origin_choice": 2, "cell": {"a": 4.594, "c": 10.96}, "sites": [["Sr", "2c", 0.25, 0.25, 0.2413], ["Pd", "2a", 0.75, 0.25, 0], ["Pd", "2c", 0.25, 0.25, 0.6309], ["Sn", "2b", 0.75, 0.25, 0.5], ["Sb", "2c", 0.25, 0.25, 0.8722]], "relaxed_in": "r²SCAN", "starting_structure": "a calculated one from the Open Quantum Materials Database"}, "values": {"plasma_frequency_eV": 5.07, "rms_fermi_velocity_1e5_m_per_s": 6.91, "resistivity_times_mean_free_path_1e-16_ohm_m2": 13.7, "lowest_plasma_frequency_eV": 4.54, "highest_plasma_frequency_eV": 5.31, "resistivity_times_mean_free_path_along_best_axis_1e-16_ohm_m2": 12.5, "resistivity_times_mean_free_path_along_worst_axis_1e-16_ohm_m2": 16.9}, "ground_state": {"method": "r²SCAN", "program": "dft", "energy_above_hull_meV_per_atom": 0, "magnetic_order": "none"}, "notes_on_the_results": {"notes": ["The plasma frequency is 5.31 eV in the ab plane and 4.54 along c, with a root mean square of 5.07. On their own k-mesh, these sums have 0.48 states per eV and atom at the Fermi level.", "The resistivity times λ is 12.5 × 10⁻¹⁶ Ω m² in the ab plane and 16.9 along c, with a harmonic mean of 13.7."]}, "run_times": {"this_property": ["r²SCAN single point with band energies (10 atoms, 196 k-points, bands at 40 k-points): 20 s on 4 vCPUs (AMD EPYC).", "r²SCAN single point with band energies, 13 runs (10 atoms, 196 k-points): from 9 s (bands at 98 k-points) to 42 s (bands at 1,305 k-points) on 16 vCPUs (AMD EPYC), summing to 5.6 min.", "BoltzTraP2, band interpolation and Boltzmann transport, 5 runs (10 atoms, 7 bands): from 5 s (228 irreducible k-points) to 18 s (1,470 irreducible k-points) on 4 vCPUs (Intel Xeon), summing to 42 s.", "BoltzTraP2, band interpolation and Boltzmann transport (10 atoms, 7 bands, 3,915 irreducible k-points): 74 s on 32 vCPUs (Intel Xeon).", "Together these used 2.2 vCPU-hours."]}}